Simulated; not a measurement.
{"formula": "GaAlN2", "space_group": "Pmc2_1", "property": "a calculation that gave no result", "of": {"calculation": "a search for hops in a learned potential", "settings": {"ion": "N", "by": "interstitial"}}, "method": {"name": "a search for hops in a learned potential, for the crystal as relaxed in r²SCAN", "program": "UPET 0.3.1, and the DFT code"}, "notes": ["The remaining notes are on the crystal's structure and ground state.", "The gap in r²SCAN is typically 20 to 30% too narrow, by our tests."], "structure": {"cell": {"a": 3.145, "b": 5.438, "c": 5.093}, "sites": [["Ga", "2a", 0, 0.1683, 0], ["Al", "2b", 0.5, 0.3342, 0.4995], ["N", "2a", 0, 0.1734, 0.385], ["N", "2b", 0.5, 0.3404, 0.8712]], "relaxed_in": "r²SCAN", "starting_structure": "an ordered model of a disordered alloy, made by putting other elements into a structure from the Materials Project or the Crystallography Open Database and relaxing it with the learned potential PET-OMat"}, "ground_state": {"method": "r²SCAN", "program": "dft", "energy_above_hull_meV_per_atom": 3, "magnetic_order": "none"}, "notes_on_the_results": {"notes": ["No barrier is given for interstitial N, since the search in the learned potential failed to reach the saddle of a hop that may decide the barrier, and a second search, in PET-OMat, gave no sound path either. So DFT had no sound path to calculate. The search ran in the learned potential PET-MAD, in a supercell of 64 atoms that repeats every 9.8 Å, with the crystal's lattice held. The interstitial and its saddles were then relaxed again in a cell of 256 atoms (14.9 Å), whose energies are given. The potential has no notion of charge. The interstitial can rest in several forms. Form A is at (0.14, 0.21, 0.31), with 1 Al at 1.84 Å, 1 Ga at 1.91 Å and 1 N at 1.30 Å. Form B, which is as low, is at (0.15, 0.12, 0.45), with 1 Al at 1.84 Å, 1 Ga at 1.90 Å and 1 N at 1.30 Å. Form C, which is 0.05 eV higher, is at (0.50, 0.24, 0.94), with 2 Ga at 1.90 Å and 1 N at 1.30 Å. Form D, which is 0.14 eV higher, is at (0.00, 0.08, 0.31), with 2 Ga at 1.91 Å and 1 N at 1.29 Å. Energies are counted from the interstitial's lowest form. The interstitial's lowest hops are one from form A to form B, of 0.66 Å, with its saddle at 0.47 eV; one from form A to form D, of 0.66 Å, at 0.59 eV; one from form B to form D, of 0.66 Å, at 0.63 eV; one from form B to form B, of 0.66 Å, at 0.71 eV; one from form A to form A, of 0.64 Å, at 0.71 eV. Of 40 candidate hops, 28 were followed to a saddle, and 13 of those proved to be several hops in a row. As the potential relaxes them, without DFT, the hops that it followed to a saddle cross the crystal along c at 1.88 eV, which is at best an upper limit. That figure doesn't count as a value. Halfway along, and roughly relaxed by the potential in the smaller cell, one hop whose saddle wasn't reached lies at 0.24 eV. The search broke down there, so that is no result. Its band had its highest image at 2.42 eV when given up, which is no result either. The search was then repeated with PET-OMat as the potential. As the potential relaxes them, without DFT, the hops that it followed to a saddle cross the crystal along a at 1.87 eV, which is at best an upper limit. That figure doesn't count as a value. Halfway along, and roughly relaxed by the potential in the smaller cell, 2 hops whose saddles weren't reached lie at 0.01 eV and 1.20 eV. The search broke down there, so that is no result. One of their bands had its highest image at 13.36 eV when given up, which is no result either. Every barrier, place, length and energy here, but the perfect crystal's, comes from structures that the learned potential relaxed and DFT didn't. Fixed settings of the search for hops, unless a run says otherwise: BFGS relaxes the defect's forms to 0.015 eV/Å or for 150 steps, whichever comes first. A band starts with 5 to 9 images between its ends, and has springs of 1 eV/Å² and the improved tangent. FIRE moves it to 0.3 eV/Å or for 25 steps, and then, with its top image climbing and looser limits for the others, to 0.04 eV/Å or for 80 steps. A band that passes a resting place is split there. A top image that hasn't settled is then moved on its own, by BFGS. A hop is given up if its ends relax to other places, if over 0.12 eV/Å is left on its top image, or if an atom jumps over 2.2 Å between images. In a larger cell BFGS relaxes each form and saddle to 0.01 eV/Å or for 110 steps, with a saddle kept from moving along its band. Any band still running 120 minutes into the search is stopped, and so is any relaxation at 180 minutes. Within one search, any second potential only recalculates the energies, with no atom moved, and its figures aren't given here."]}, "run_times": {"this_calculation": ["The learned potential PET-MAD, relaxations and nudged elastic bands for an interstitial's hops (65 atoms, at least 28 paths, minima and saddles relaxed again with 257 atoms): 1.7 h on 16 vCPUs (AMD EPYC).", "The learned potential PET-OMat, relaxations and nudged elastic bands for an interstitial's hops (65 atoms, at least 26 paths, minima and saddles relaxed again with 257 atoms): 79 min on 16 vCPUs (AMD EPYC).", "Together these used 48 vCPU-hours."]}}